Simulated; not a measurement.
{"formula": "Rb2CoH5", "space_group": "P4/mmm", "property": "band gap", "method": {"name": "HSE06, without phonons or spin–orbit coupling, but for the values that name the coupling", "program": "dft", "known_error": "In our tests on eight compounds of Cr, Fe, Co or Ni without moments, HSE06's gap was always wider than the measured one, by 0.5 to 2.3 eV, about as much as it lay above plain r²SCAN's."}, "notes": ["If this gap lies between the filled and the empty d levels of Co, HSE06 may overstate it, since in pyrite it sets such levels over 1 eV farther apart than GW does (Zhang and Jiang, 2021, Front. Chem. 9, 747972)."], "values": {"band_gap_eV": 3.12, "gap_type": "direct", "valence_top_at": "A", "conduction_bottom_at": "A", "least_direct_gap_eV": 3.12, "band_gap_with_spin_orbit_eV": 3.08}, "structure": {"cell": {"a": 6.115, "c": 3.449}, "sites": [["Rb", "2e", 0, 0.5, 0.5], ["Co", "1a", 0, 0, 0], ["H", "1b", 0, 0, 0.5], ["H", "4j", 0.18, 0.18, 0]], "relaxed_in": "r²SCAN", "starting_structure": "a calculated one, made by putting other elements into a structure from the Materials Project or the Crystallography Open Database and relaxing it with the learned potential PET-OMat"}, "ground_state": {"method": "r²SCAN", "program": "dft", "energy_above_hull_meV_per_atom": 65, "band_gap_eV": 0.92, "magnetic_order": "none"}, "notes_on_the_results": {"notes": ["The gap with spin–orbit coupling is HSE06's, less the 0.04 eV that the coupling takes from the gap in r²SCAN on this structure."]}, "run_times": {"this_property": ["HSE06 single point (8 atoms, 128 k-points): 7 s on 16 vCPUs (Intel Xeon).", "r²SCAN+SOC single point with band energies (8 atoms, 128 k-points, with a search for the band edges over many further k-points): 7 s on 16 vCPUs (Intel Xeon).", "Together these used 3.7 vCPU-minutes.", "Of these, the runs added for a study of the band edges with spin–orbit coupling (methods run: r²SCAN+SOC) used 1.9 vCPU-minutes.", "A calculation may also rest on runs that weren't added for it."]}}